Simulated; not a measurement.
{"material": "amorphous Hf₀.₈Zr₀.₂O₁.₄₅N₀.₃₆ on Si", "family": "amorphous insulators on silicon, germanium and other cubic channels", "design": {"channel": "Si", "host": "Hf", "guest": "Zr", "share": 0.2, "nitrogen": 0.2}, "what": "one periodic stack of amorphous Hf₀.₈Zr₀.₂O₁.₄₅N₀.₃₆ and Si(001), with two interfaces", "formula": "Hf32Zr8N18O69Si88", "method": "A stack is periodic, with two abrupt interfaces on Si(001), and has no native oxide, interlayer, hydrogen or fixed charge. The insulator has just enough extra anions to take the electrons of the faces' cut bonds. The insulator was melted and quenched between the faces by the learned potential PET-MAD, with every mass set to 25 u, under restraints that keep the channel whole, its back bonds free of anions, the anions apart and the film unpolarised. Then r²SCAN relaxed it for up to about eight steps at one k-point, with the channel's inner planes held, and lined up the two sides by the potentials at their atoms. The insulator's edges are medians over 6 cells of the glass alone, which PET-MAD quenched and r²SCAN relaxed. They are from PBE0 with 1/ε∞ of exact exchange, in one snapshot of PET-MAD's zero-point and 300 K vibrations. The channel's edges are HSE06's at r²SCAN's lattice, with the valence edge raised as spin–orbit coupling raises r²SCAN's. The code is our DFT code, but for the channel's lattice and spin–orbit shift and the glass's ε∞, which are VASP's.", "check_against_measurements": {"summary": "This method failed its check, against internal photoemission from one group on 12 channels and photoemission from seven groups on silicon. Between channels, a change in the insulator's conduction edge over the channel's valence edge was 0.68 eV off (root mean square), where 0.5 was allowed and predicting no change gives 0.70. A change of insulator was 0.69 eV off for electrons, against 0.64, and 0.87 for holes, against 0.92. Without silica, both were about twice as far off as predicting no change. Against internal photoemission, the conduction edges of insulators other than silica lay 0.5 eV too low on silicon, on average, and 0.5 eV too high on germanium. Barriers for holes were 0.7 eV too high on average, and Al₂O₃'s and HfO₂'s on silicon 0.9 to 2.3 eV too high. Nine of the alloy channels weren't compared, SiGe among them. The channel's gap, which the barrier for electrons subtracts, is unchecked, as are the density, the permittivity and the bonds.", "properties": {}}, "caveats": ["The potential feels no long-range field, and it sets where the ions near the interface end up, and so the interface's dipole. Melting eight pairs again in r²SCAN moved their mean barriers by up to 0.7 eV, and the standard errors leave that out.", "A stack has a gap if r²SCAN gives it over 0.3 eV at its one k-point. The others are averaged in, and the mean is unsound if they are the majority.", "By our own rule, a cell is partly crystallised if its cations' strongest Bragg peak is over half a perfect crystal's. Glassy ones have 0.15 to 0.4 of it, and some lie between.", "The hybrid's gaps of these glasses can miss those of real films by about 2 eV either way. Silica's is 9.9 eV against a measured 8.9 (Afanas'ev and Stesmans, 2000)."], "against_photoemission": "This very pair wasn't compared. In the check's HfO₂ on Si, the insulator's conduction edge over the channel's valence edge is 0.65 eV below the median of 3 series of measurements (whose values span 0.1 eV), and the barrier for holes is 1.12 eV above the median of 6 series of measurements (whose values span 0.6 eV). In the check's Hf₀.₉Si₀.₁O₂ on Si, the insulator's conduction edge over the channel's valence edge is 0.25 eV below one group's measured value, and the barrier for holes is 0.63 eV above one group's measured value. Nitrogen moves the valence edge, and this design may miss by another amount.", "this_stack": {"electron_barrier_ev": 0.636, "hole_barrier_ev": 2.885, "r2scan_gap_at_one_k_point_ev": 1.01}, "mean_of_all_stacks": {"electron_barrier_ev": 0.826, "hole_barrier_ev": 2.692, "percent_with_a_gap": 100.0}, "partly_crystallised": false, "strongest_bragg_peak_of_the_cations": 0.419, "mean_atom_of_the_channel_faces": {"bonds_to_insulator_anions": 2.062, "bonds_to_insulator_cations": 0.125, "bonds_along_the_face": 0.0, "share_with_under_four_bonds": 0.0}, "largest_force_left_ev_angstrom": 0.135, "quench_ps": 13.8, "structure_from_learned_potential": {"lattice_angstrom": [[10.88, 0.0, 0.0], [0.0, 10.88, 0.0], [0.0, 0.0, 29.151]], "sites_fractional": [["Si", 0.9599, 0.9743, 0.4719], ["Si", 0.2795, 0.2704, 0.4644], ["Si", 0.9666, 0.466, 0.4668], ["Si", 0.2292, 0.7461, 0.4699], ["Si", 0.5172, 0.0515, 0.4596], ["Si", 0.736, 0.2724, 0.4657], ["Si", 0.4719, 0.475, 0.4654], ["Si", 0.7712, 0.7463, 0.4724], ["Si", 0.1263, 0.3754, 0.4222], ["Si", 0.3705, 0.1335, 0.4121], ["Si", 0.12, 0.8865, 0.4235], ["Si", 0.3585, 0.6198, 0.4226], ["Si", 0.6176, 0.3859, 0.4148], ["Si", 0.8597, 0.1228, 0.4245], ["Si", 0.6182, 0.8672, 0.4286], ["Si", 0.8745, 0.6213, 0.419], ["Si", 0.9973, 0.243, 0.3767], ["Si", 0.2458, 0.9976, 0.3726], ["Si", 0.0026, 0.7524, 0.375], ["Si", 0.2433, 0.4987, 0.3728], ["Si", 0.5021, 0.2545, 0.3696], ["Si", 0.7437, 0.9941, 0.3763], ["Si", 0.4948, 0.7458, 0.3774], ["Si", 0.7506, 0.503, 0.3712], ["Si", 0.125, 0.125, 0.3266], ["Si", 0.375, 0.375, 0.3266], ["Si", 0.125, 0.625, 0.3266], ["Si", 0.375, 0.875, 0.3266], ["Si", 0.625, 0.125, 0.3266], ["Si", 0.875, 0.375, 0.3266], ["Si", 0.625, 0.625, 0.3266], ["Si", 0.875, 0.875, 0.3266], ["Si", 0.0, 0.0, 0.2799], ["Si", 0.25, 0.25, 0.2799], ["Si", 0.0, 0.5, 0.2799], ["Si", 0.25, 0.75, 0.2799], ["Si", 0.5, 0.0, 0.2799], ["Si", 0.75, 0.25, 0.2799], ["Si", 0.5, 0.5, 0.2799], ["Si", 0.75, 0.75, 0.2799], ["Si", 0.125, 0.375, 0.2333], ["Si", 0.375, 0.125, 0.2333], ["Si", 0.125, 0.875, 0.2333], ["Si", 0.375, 0.625, 0.2333], ["Si", 0.625, 0.375, 0.2333], ["Si", 0.875, 0.125, 0.2333], ["Si", 0.625, 0.875, 0.2333], ["Si", 0.875, 0.625, 0.2333], ["Si", 0.0, 0.25, 0.1866], ["Si", 0.25, 0.0, 0.1866], ["Si", 0.0, 0.75, 0.1866], ["Si", 0.25, 0.5, 0.1866], ["Si", 0.5, 0.25, 0.1866], ["Si", 0.75, 0.0, 0.1866], ["Si", 0.5, 0.75, 0.1866], ["Si", 0.75, 0.5, 0.1866], ["Si", 0.125, 0.125, 0.14], ["Si", 0.375, 0.375, 0.14], ["Si", 0.125, 0.625, 0.14], ["Si", 0.375, 0.875, 0.14], ["Si", 0.625, 0.125, 0.14], ["Si", 0.875, 0.375, 0.14], ["Si", 0.625, 0.625, 0.14], ["Si", 0.875, 0.875, 0.14], ["Si", 0.9998, 0.0053, 0.0917], ["Si", 0.2532, 0.2428, 0.0901], ["Si", 0.0036, 0.4983, 0.0908], ["Si", 0.2418, 0.7551, 0.0943], ["Si", 0.5046, 0.9984, 0.0897], ["Si", 0.7484, 0.2508, 0.0918], ["Si", 0.4996, 0.5027, 0.0945], ["Si", 0.7513, 0.7478, 0.0914], ["Si", 0.1182, 0.3583, 0.0428], ["Si", 0.3867, 0.1264, 0.0395], ["Si", 0.1296, 0.885, 0.0447], ["Si", 0.3621, 0.6217, 0.0517], ["Si", 0.6296, 0.3878, 0.0466], ["Si", 0.8698, 0.1238, 0.043], ["Si", 0.6218, 0.8617, 0.0416], ["Si", 0.8858, 0.6332, 0.0435], ["Si", 0.9702, 0.2614, 0.99], ["Si", 0.285, 0.9706, 0.995], ["Si", 0.9818, 0.7903, 0.9964], ["Si", 0.259, 0.4801, 0.0046], ["Si", 0.4909, 0.292, 0.9962], ["Si", 0.761, 0.9815, 0.9961], ["Si", 0.4711, 0.738, 0.9994], ["Si", 0.7786, 0.4892, 0.999], ["Hf", 0.0943, 0.6996, 0.6999], ["O", 0.9669, 0.0621, 0.7817], ["O", 0.5329, 0.3803, 0.5853], ["Hf", 0.4356, 0.7886, 0.9103], ["O", 0.9095, 0.7197, 0.6846], ["O", 0.4174, 0.6022, 0.685], ["O", 0.5679, 0.1179, 0.6031], ["O", 0.6192, 0.1558, 0.4779], ["O", 0.3602, 0.3687, 0.7752], ["Zr", 0.8607, 0.2274, 0.6529], ["O", 0.5739, 0.4707, 0.7667], ["O", 0.7427, 0.0381, 0.7067], ["Zr", 0.6735, 0.1934, 0.9075], ["Hf", 0.1322, 0.6337, 0.9075], ["Zr", 0.3255, 0.5414, 0.7435], ["Hf", 0.2771, 0.8985, 0.7237], ["O", 0.9166, 0.2347, 0.7236], ["N", 0.4456, 0.0507, 0.5134], ["N", 0.1599, 0.529, 0.6836], ["Hf", 0.8093, 0.6753, 0.7508], ["Hf", 0.0035, 0.5521, 0.8166], ["O", 0.6361, 0.9981, 0.7856], ["Zr", 0.9954, 0.4426, 0.5912], ["O", 0.2121, 0.0323, 0.9514], ["O", 0.4726, 0.1352, 0.6851], ["O", 0.0293, 0.9655, 0.8626], ["O", 0.3075, 0.8023, 0.5147], ["O", 0.382, 0.3566, 0.6778], ["O", 0.117, 0.6736, 0.4949], ["O", 0.7378, 0.5454, 0.9493], ["O", 0.8663, 0.8843, 0.615], ["O", 0.1838, 0.0431, 0.5991], ["N", 0.4126, 0.8884, 0.596], ["Hf", 0.9575, 0.2142, 0.8684], ["O", 0.8363, 0.8635, 0.7582], ["O", 0.0668, 0.8378, 0.5663], ["N", 0.1518, 0.489, 0.7738], ["O", 0.4091, 0.1487, 0.7854], ["O", 0.9954, 0.0461, 0.5197], ["Hf", 0.2413, 0.8003, 0.588], ["O", 0.6163, 0.6367, 0.6027], ["N", 0.7837, 0.6061, 0.8171], ["O", 0.992, 0.2128, 0.9371], ["N", 0.344, 0.9375, 0.8649], ["N", 0.3057, 0.6848, 0.8844], ["O", 0.6513, 0.8836, 0.5509], ["O", 0.7934, 0.4763, 0.5983], ["Hf", 0.2912, 0.4929, 0.635], ["O", 0.81, 0.1043, 0.6008], ["Zr", 0.3625, 0.0453, 0.6334], ["Hf", 0.2072, 0.3561, 0.825], ["Hf", 0.4628, 0.4708, 0.9178], ["N", 0.8877, 0.8416, 0.4903], ["O", 0.0999, 0.7292, 0.8381], ["N", 0.5853, 0.4834, 0.8627], ["O", 0.158, 0.2544, 0.7448], ["O", 0.6261, 0.7356, 0.7555], ["Hf", 0.9695, 0.7038, 0.5335], ["O", 0.3632, 0.2071, 0.5952], ["O", 0.9605, 0.3876, 0.6586], ["N", 0.4064, 0.342, 0.49], ["Zr", 0.9887, 0.0153, 0.5862], ["Hf", 0.0637, 0.0985, 0.7243], ["O", 0.9615, 0.6315, 0.6004], ["O", 0.3756, 0.3941, 0.9832], ["Hf", 0.515, 0.3398, 0.8178], ["O", 0.6768, 0.3287, 0.5189], ["O", 0.2375, 0.7208, 0.7454], ["Hf", 0.5356, 0.2749, 0.6433], ["Zr", 0.2871, 0.7713, 0.8219], ["Hf", 0.1868, 0.2274, 0.5716], ["Hf", 0.7228, 0.404, 0.7331], ["N", 0.3867, 0.8614, 0.9749], ["N", 0.2449, 0.0703, 0.6964], ["O", 0.1504, 0.4895, 0.8626], ["O", 0.2017, 0.8117, 0.6595], ["O", 0.3698, 0.37, 0.8639], ["N", 0.4963, 0.6437, 0.9514], ["O", 0.9974, 0.6949, 0.7654], ["Hf", 0.781, 0.1091, 0.7778], ["O", 0.5364, 0.5608, 0.5047], ["O", 0.1542, 0.1916, 0.8572], ["O", 0.686, 0.2673, 0.7806], ["N", 0.5561, 0.3069, 0.9422], ["O", 0.4224, 0.8926, 0.7708], ["O", 0.0508, 0.7502, 0.9498], ["Hf", 0.4774, 0.8807, 0.5301], ["O", 0.9792, 0.5021, 0.5225], ["O", 0.7317, 0.569, 0.6952], ["O", 0.8046, 0.3254, 0.8897], ["O", 0.8089, 0.1201, 0.8476], ["Hf", 0.5882, 0.6385, 0.8159], ["N", 0.1802, 0.4093, 0.5891], ["Hf", 0.0129, 0.878, 0.7991], ["O", 0.2006, 0.2086, 0.5059], ["Hf", 0.5951, 0.8982, 0.7259], ["O", 0.8961, 0.4828, 0.7503], ["O", 0.0511, 0.9013, 0.7208], ["O", 0.9923, 0.3489, 0.8239], ["Hf", 0.4774, 0.0121, 0.8229], ["O", 0.8719, 0.3753, 0.9853], ["O", 0.8628, 0.3607, 0.4698], ["Hf", 0.0474, 0.4007, 0.7238], ["Hf", 0.6556, 0.5015, 0.5524], ["O", 0.4011, 0.6301, 0.7973], ["O", 0.8705, 0.8849, 0.9809], ["O", 0.5534, 0.1689, 0.8555], ["Hf", 0.1874, 0.0264, 0.8852], ["O", 0.5501, 0.7918, 0.853], ["N", 0.6739, 0.8301, 0.6628], ["O", 0.7714, 0.6526, 0.5198], ["O", 0.7068, 0.0548, 0.9505], ["Hf", 0.7856, 0.6443, 0.6357], ["Hf", 0.5135, 0.2299, 0.5356], ["Hf", 0.3434, 0.2159, 0.7266], ["O", 0.0025, 0.2317, 0.5907], ["Hf", 0.6864, 0.966, 0.6075], ["O", 0.2053, 0.5333, 0.9571], ["Hf", 0.7776, 0.5069, 0.8855], ["Hf", 0.8698, 0.9085, 0.6868], ["N", 0.3346, 0.6475, 0.6], ["Zr", 0.4805, 0.7252, 0.6396], ["O", 0.9731, 0.0648, 0.6643], ["O", 0.95, 0.5709, 0.8854], ["O", 0.437, 0.8854, 0.6847], ["O", 0.1887, 0.9294, 0.7884], ["N", 0.6957, 0.3072, 0.6741]]}, "structure_after_r2scan": {"lattice_angstrom": [[10.88, 0.0, 0.0], [0.0, 10.88, 0.0], [0.0, 0.0, 29.151]], "sites_fractional": [["Si", 0.9638, 0.9733, 0.4727], ["Si", 0.2815, 0.2698, 0.4647], ["Si", 0.9678, 0.4646, 0.4672], ["Si", 0.2343, 0.746, 0.4699], ["Si", 0.5211, 0.0521, 0.4609], ["Si", 0.7387, 0.2719, 0.4658], ["Si", 0.4745, 0.476, 0.4661], ["Si", 0.7741, 0.7462, 0.4733], ["Si", 0.1276, 0.3753, 0.4227], ["Si", 0.374, 0.1332, 0.413], ["Si", 0.1235, 0.8868, 0.4246], ["Si", 0.3595, 0.6186, 0.423], ["Si", 0.6196, 0.3867, 0.4159], ["Si", 0.8626, 0.1214, 0.4252], ["Si", 0.619, 0.8668, 0.4295], ["Si", 0.8757, 0.6214, 0.4197], ["Si", 0.9983, 0.2428, 0.3767], ["Si", 0.2476, 0.9983, 0.3728], ["Si", 0.0042, 0.7526, 0.3752], ["Si", 0.2437, 0.4984, 0.3728], ["Si", 0.5034, 0.2561, 0.3698], ["Si", 0.7456, 0.9957, 0.3762], ["Si", 0.495, 0.7455, 0.3775], ["Si", 0.7514, 0.5032, 0.3714], ["Si", 0.125, 0.125, 0.3266], ["Si", 0.375, 0.375, 0.3266], ["Si", 0.125, 0.625, 0.3266], ["Si", 0.375, 0.875, 0.3266], ["Si", 0.625, 0.125, 0.3266], ["Si", 0.875, 0.375, 0.3266], ["Si", 0.625, 0.625, 0.3266], ["Si", 0.875, 0.875, 0.3266], ["Si", 0.0, 0.0, 0.2799], ["Si", 0.25, 0.25, 0.2799], ["Si", 0.0, 0.5, 0.2799], ["Si", 0.25, 0.75, 0.2799], ["Si", 0.5, 0.0, 0.2799], ["Si", 0.75, 0.25, 0.2799], ["Si", 0.5, 0.5, 0.2799], ["Si", 0.75, 0.75, 0.2799], ["Si", 0.125, 0.375, 0.2333], ["Si", 0.375, 0.125, 0.2333], ["Si", 0.125, 0.875, 0.2333], ["Si", 0.375, 0.625, 0.2333], ["Si", 0.625, 0.375, 0.2333], ["Si", 0.875, 0.125, 0.2333], ["Si", 0.625, 0.875, 0.2333], ["Si", 0.875, 0.625, 0.2333], ["Si", 0.0, 0.25, 0.1866], ["Si", 0.25, 0.0, 0.1866], ["Si", 0.0, 0.75, 0.1866], ["Si", 0.25, 0.5, 0.1866], ["Si", 0.5, 0.25, 0.1866], ["Si", 0.75, 0.0, 0.1866], ["Si", 0.5, 0.75, 0.1866], ["Si", 0.75, 0.5, 0.1866], ["Si", 0.125, 0.125, 0.14], ["Si", 0.375, 0.375, 0.14], ["Si", 0.125, 0.625, 0.14], ["Si", 0.375, 0.875, 0.14], ["Si", 0.625, 0.125, 0.14], ["Si", 0.875, 0.375, 0.14], ["Si", 0.625, 0.625, 0.14], ["Si", 0.875, 0.875, 0.14], ["Si", 0.0022, 0.0032, 0.0924], ["Si", 0.2544, 0.2426, 0.0903], ["Si", 0.0046, 0.4977, 0.0918], ["Si", 0.2429, 0.754, 0.0949], ["Si", 0.5052, 0.9976, 0.0901], ["Si", 0.7502, 0.2497, 0.0927], ["Si", 0.5004, 0.5015, 0.0953], ["Si", 0.7523, 0.7477, 0.0924], ["Si", 0.1202, 0.3606, 0.0435], ["Si", 0.3873, 0.1248, 0.0396], ["Si", 0.1319, 0.8833, 0.0453], ["Si", 0.3638, 0.6211, 0.0528], ["Si", 0.6318, 0.3872, 0.0482], ["Si", 0.8725, 0.1224, 0.0446], ["Si", 0.6244, 0.8613, 0.0425], ["Si", 0.8875, 0.633, 0.0454], ["Si", 0.971, 0.2628, 0.9938], ["Si", 0.2866, 0.9682, 0.9962], ["Si", 0.986, 0.7852, 0.9984], ["Si", 0.2639, 0.4799, 0.0053], ["Si", 0.4964, 0.2897, 0.9986], ["Si", 0.7677, 0.9783, 0.9984], ["Si", 0.4741, 0.738, 0.0018], ["Si", 0.7797, 0.4902, 0.0018], ["Hf", 0.1021, 0.6963, 0.6995], ["O", 0.9735, 0.0537, 0.7817], ["O", 0.5411, 0.377, 0.5875], ["Hf", 0.4411, 0.7863, 0.9118], ["O", 0.9161, 0.7145, 0.6853], ["O", 0.4291, 0.5984, 0.6859], ["O", 0.5704, 0.108, 0.6073], ["O", 0.6252, 0.1549, 0.4791], ["O", 0.3703, 0.3669, 0.7765], ["Zr", 0.8713, 0.2285, 0.6531], ["O", 0.5882, 0.4643, 0.7701], ["O", 0.7516, 0.0313, 0.7121], ["Zr", 0.679, 0.1943, 0.9115], ["Hf", 0.1395, 0.6291, 0.9076], ["Zr", 0.3308, 0.5358, 0.743], ["Hf", 0.286, 0.8934, 0.7237], ["O", 0.93, 0.2355, 0.7239], ["N", 0.4516, 0.0518, 0.5152], ["N", 0.1741, 0.5251, 0.6858], ["Hf", 0.817, 0.6691, 0.7525], ["Hf", 0.0098, 0.5471, 0.8178], ["O", 0.6463, 0.9884, 0.7904], ["Zr", 0.0028, 0.4416, 0.5907], ["O", 0.2133, 0.026, 0.9516], ["O", 0.4808, 0.1315, 0.6876], ["O", 0.0406, 0.9478, 0.8629], ["O", 0.3177, 0.8008, 0.5141], ["O", 0.3933, 0.3536, 0.6802], ["O", 0.1268, 0.6747, 0.4985], ["O", 0.7426, 0.5497, 0.952], ["O", 0.8757, 0.8864, 0.6166], ["O", 0.19, 0.0448, 0.6009], ["N", 0.4161, 0.8832, 0.5967], ["Hf", 0.9627, 0.2234, 0.8722], ["O", 0.8466, 0.8553, 0.7602], ["O", 0.0728, 0.8367, 0.5679], ["N", 0.1596, 0.4836, 0.7755], ["O", 0.4204, 0.1489, 0.7881], ["O", 0.9977, 0.0452, 0.5211], ["Hf", 0.2491, 0.7927, 0.5868], ["O", 0.625, 0.6326, 0.6045], ["N", 0.7911, 0.6041, 0.8188], ["O", 0.9955, 0.2155, 0.9407], ["N", 0.349, 0.9336, 0.8659], ["N", 0.316, 0.6789, 0.8845], ["O", 0.657, 0.8815, 0.5525], ["O", 0.8003, 0.4692, 0.5993], ["Hf", 0.3029, 0.4858, 0.6355], ["O", 0.8155, 0.1052, 0.6028], ["Zr", 0.3704, 0.0426, 0.6335], ["Hf", 0.2155, 0.3509, 0.8262], ["Hf", 0.4566, 0.4745, 0.9201], ["N", 0.8911, 0.8403, 0.4918], ["O", 0.1113, 0.7191, 0.8386], ["N", 0.5877, 0.4834, 0.8653], ["O", 0.1676, 0.2501, 0.7464], ["O", 0.6348, 0.7323, 0.7569], ["Hf", 0.9751, 0.704, 0.5341], ["O", 0.3698, 0.2071, 0.5967], ["O", 0.9705, 0.3907, 0.6594], ["N", 0.4084, 0.3423, 0.4908], ["Zr", 0.9968, 0.0145, 0.5871], ["Hf", 0.0723, 0.0947, 0.7257], ["O", 0.9677, 0.6286, 0.6015], ["O", 0.3826, 0.3922, 0.987], ["Hf", 0.5234, 0.3367, 0.8204], ["O", 0.6783, 0.3289, 0.5195], ["O", 0.2449, 0.7164, 0.7455], ["Hf", 0.5454, 0.2698, 0.6451], ["Zr", 0.2978, 0.7665, 0.8221], ["Hf", 0.1941, 0.2258, 0.5724], ["Hf", 0.7344, 0.3952, 0.7355], ["N", 0.3879, 0.8583, 0.9766], ["N", 0.2537, 0.0667, 0.6979], ["O", 0.1557, 0.4805, 0.8648], ["O", 0.2093, 0.8068, 0.6591], ["O", 0.3762, 0.3639, 0.8652], ["N", 0.4993, 0.6424, 0.9537], ["O", 0.0063, 0.6881, 0.7658], ["Hf", 0.7887, 0.1002, 0.7823], ["O", 0.5376, 0.5581, 0.507], ["O", 0.1556, 0.1894, 0.8594], ["O", 0.6958, 0.2592, 0.7826], ["N", 0.5586, 0.3063, 0.9443], ["O", 0.4302, 0.8935, 0.7717], ["O", 0.057, 0.7365, 0.9531], ["Hf", 0.4844, 0.8807, 0.5303], ["O", 0.9864, 0.5029, 0.5226], ["O", 0.7383, 0.5614, 0.6974], ["O", 0.8079, 0.3289, 0.8924], ["O", 0.8231, 0.1195, 0.8511], ["Hf", 0.5935, 0.6339, 0.8169], ["N", 0.1872, 0.4068, 0.5906], ["Hf", 0.0224, 0.8689, 0.7993], ["O", 0.2048, 0.2077, 0.507], ["Hf", 0.6028, 0.895, 0.7284], ["O", 0.9049, 0.4781, 0.7518], ["O", 0.0598, 0.8955, 0.7208], ["O", 0.9957, 0.3484, 0.8246], ["Hf", 0.4852, 0.0099, 0.8254], ["O", 0.8709, 0.3748, 0.9878], ["O", 0.8665, 0.3571, 0.4734], ["Hf", 0.0553, 0.3966, 0.7248], ["Hf", 0.6621, 0.5018, 0.5526], ["O", 0.41, 0.6264, 0.7965], ["O", 0.876, 0.8813, 0.9819], ["O", 0.5633, 0.1648, 0.8586], ["Hf", 0.1911, 0.0218, 0.8857], ["O", 0.5519, 0.7876, 0.8535], ["N", 0.6838, 0.8281, 0.6649], ["O", 0.7744, 0.6505, 0.5204], ["O", 0.7106, 0.0532, 0.9533], ["Hf", 0.7926, 0.6329, 0.638], ["Hf", 0.5153, 0.2336, 0.5354], ["Hf", 0.354, 0.212, 0.7287], ["O", 0.0103, 0.2316, 0.592], ["Hf", 0.6956, 0.9626, 0.6087], ["O", 0.2284, 0.5266, 0.9539], ["Hf", 0.7813, 0.5097, 0.8885], ["Hf", 0.8765, 0.9044, 0.6885], ["N", 0.3435, 0.6419, 0.6011], ["Zr", 0.4877, 0.7221, 0.6405], ["O", 0.9787, 0.0631, 0.6664], ["O", 0.9561, 0.5669, 0.8868], ["O", 0.4462, 0.8806, 0.6856], ["O", 0.1965, 0.9231, 0.7883], ["N", 0.7052, 0.3003, 0.6766]]}, "definitions": "The barrier for holes is the channel's valence edge less the insulator's, and that for electrons is the insulator's conduction edge less the channel's. By our own rule, the glass's valence edge passes over one filled level for every 20 anions, which in oxides usually puts it 0.2 to 0.7 eV under the highest, and with nitrogen can put it further. Its conduction edge passes over up to as many empty levels that are spread over fewer than ten atoms.", "run_times": ["r²SCAN and HSE06 on the channel's crystal in our DFT code (8 atoms): 26 s on 16 vCPUs (Intel Xeon).", "melt, quench and vibrations of the glass with PET-MAD, 6 runs (99 atoms): 2,174 to 2,354 s each on 4 vCPUs (AMD EPYC).", "r²SCAN relaxation of the glass in our DFT code, 6 runs (99 atoms): 204 to 895 s each on 16 vCPUs (AMD EPYC, Intel Xeon).", "levels of the glass in our DFT code, once with HSE06 and twice with dielectric-dependent PBE0, 6 runs (99 atoms): 381 to 1,133 s each on 16 vCPUs (AMD EPYC, Intel Xeon).", "melt and quench of the insulator on the channel with PET-MAD, 10 runs (215 atoms): 589 to 1,355 s each on 16 vCPUs (AMD EPYC, Intel Xeon).", "r²SCAN relaxation of the stack in our DFT code, 10 runs (215 atoms): 275 to 471 s each on 16 vCPUs (Intel Xeon)."]}